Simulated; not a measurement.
{"molecule": "Mo(CO)3(PH3)", "what": "The cross section and rate for the ionisation of tricarbonyl(phosphine)molybdenum by electrons, with its polarisability, in the gas", "formula": "C3H3MoO3P", "ligands": {"CO": "carbonyl", "PH3": "phosphine"}, "about": "Each species is calculated as one molecule in vacuum, in its lowest form found. Molecules are chosen to fill series, and some have never been made.", "series": ["The ions of M(CO)3(PH3), in the gas", "The ions of Mo(CO)3L (L neutral), in the gas", "The ions of Mo(CO)ₙ(PH3), in the gas"], "method": {"structure": "The lowest form found of the neutral, a singlet, from starts that the learned potential OrbMol-v2 proposed. It was relaxed in ωB97X-D3(BJ), in PySCF.", "cross_section": "The binary-encounter-Bethe (BEB) model of Kim and Rudd (Phys. Rev. A 50, 3954), a formula with no fitted constant, on the binding and kinetic energies of Hartree–Fock orbitals from PySCF 2.15.1. Those are in def2-TZVP. The level with the largest share (100%) of the orbital that ωB97X-D3(BJ)'s ion lacks is moved to ωB97M-V's vertical ionisation energy, as is any that lies above that, and the others keep Hartree–Fock's energies, which are often too deep. The rates depend strongly on those levels, so they're rougher than the peak. It's the total over all the ions that a collision gives, but leaves out excitation followed by autoionisation. Orbitals of like energies are listed together. Atoms beyond Ne have that basis uncontracted, and SBKJC core potentials, after Huo and Kim (Chem. Phys. Lett. 319, 576). Ionisation from those cores is left out.", "on_G₀W₀'s_levels": "The same sum, on ωB97X-D3(BJ)'s orbitals in that basis, with their binding energies from PySCF's G₀W₀ (density-fitted, by analytic continuation), and with no level moved. Each estimates a band of the photoelectron spectrum, without spin–orbit coupling, though beyond about 20 eV a real band often breaks up into satellites. Levels that DFT puts deeper than 40 eV only keep DFT's energies, and are marked so. A level's make-up is Löwdin's, in the free atoms' orbitals.", "dipole_and_polarisability": "ωB97M-V without its VV10 term, in PySCF, with all electrons in x2c-TZVPPall and diffuse functions. The polarisability is the electronic part alone, from the dipole in small static fields."}, "checks_against_measurements": ["On 1 measured peak cross section of a transition metal's compound, BEB on Hartree–Fock's levels is off by 0.30 Å² (2.0%), but that is too few to judge. BEB on G₀W₀'s levels is off by 9.7%.", "The rates, and the cross sections away from the peak, aren't checked.", "On 23 measured first photoelectron bands of transition metals' compounds (mostly closed shells), G₀W₀ is off by a mean of 0.25 eV (2.6%) and at most 0.7 eV, which passes the limit of 5% that was set beforehand. Their deeper levels aren't checked.", "On 16 measured polarisabilities (of hydrides, halides, three metallocenes and OsO4), ωB97M-V is off by a mean of 0.31 Å³ (3.6%), which passes the limit of 6% that was set beforehand, as do its trends. It had no case like this one, so this counts as unchecked."], "vertical_ionisation_energy_eV": {"ωB97M-V": 7.61, "PBE0-D3(BJ)": 7.83, "r²SCAN-D4": 7.9, "B2GP-PLYP-D3(BJ)": 7.98, "CCSD(T)": 7.84}, "Hartree–Fock_orbitals_[binding_eV,kinetic_eV,electrons]": [[8.2, 44.1, 2, "moved to the ionisation energy"], [8.4, 45.3, 4], [12.4, 22.0, 2], [15.4, 21.3, 4], [15.8, 52.8, 4], [16.3, 50.5, 6], [16.8, 48.7, 6], [17.3, 48.1, 2], [20.7, 68.1, 4], [21.3, 65.5, 2], [24.5, 10.5, 2], [39.7, 76.9, 6], [49.5, 48.9, 6], [80.5, 32.5, 2], [308.6, 436.2, 6], [560.8, 794.4, 6]], "BEB_cross_section_Å²": {"8 eV": 0.0769, "10 eV": 1.03, "12 eV": 2.05, "15 eV": 3.55, "20 eV": 6.91, "30 eV": 12.4, "50 eV": 17.0, "70 eV": 18.2, "100 eV": 18.0, "200 eV": 14.6, "500 eV": 8.79, "1000 eV": 5.39}, "its_peak": {"eV": 78, "Å²": 18.3}, "BEB_rate_coefficient_for_Maxwellian_electrons_m³_per_s": {"kT = 2 eV": {"value": 1.1e-15, "with_the_methods'_highest_and_lowest_ionisation_energies": [9.7e-16, 1.1e-15]}, "kT = 3 eV": {"value": 6e-15, "with_the_methods'_highest_and_lowest_ionisation_energies": [5.6e-15, 6e-15]}, "kT = 5 eV": {"value": 2.9e-14, "with_the_methods'_highest_and_lowest_ionisation_energies": [2.8e-14, 2.9e-14]}, "kT = 10 eV": {"value": 1.3e-13, "with_the_methods'_highest_and_lowest_ionisation_energies": [1.3e-13, 1.3e-13]}}, "on_G₀W₀'s_levels": {"G₀W₀_levels_[binding_eV,kinetic_eV,electrons,make-up]": [[7.6, 47.5, 4, "68% Mo 4d, 20% O 2p"], [7.7, 47.0, 2, "67% Mo 4d, 20% O 2p"], [11.5, 24.8, 2, "60% P 3p"], [13.8, 51.1, 4, "32% O 2p"], [14.3, 32.8, 2, "31% H 1s, 29% O 2p"], [14.3, 33.7, 2, "29% O 2p, 28% H 1s"], [14.3, 54.5, 2, "63% O 2p, 27% C 2p"], [14.6, 40.4, 2, "36% O 2p, 20% C 2p"], [14.7, 46.3, 6, "44% O 2p, 27% C 2p"], [15.1, 49.6, 4, "57% O 2p, 32% C 2p"], [17.6, 68.0, 4, "48% O 2p, 21% C 2s"], [18.1, 63.6, 2, "42% O 2p, 25% C 2s"], [21.8, 10.4, 2, "57% P 3s, 36% H 1s"], [33.3, 78.0, 6, "58% O 2s"], [44.2, 49.2, 6, "96% Mo 4p", "DFT's"], [71.1, 32.8, 2, "94% Mo 4s", "DFT's"], [282.1, 435.4, 6, "99% C 1s", "DFT's"], [524.1, 793.7, 6, "100% O 1s", "DFT's"]], "BEB_cross_section_Å²": {"8 eV": 0.182, "10 eV": 1.35, "12 eV": 2.47, "15 eV": 4.34, "20 eV": 8.82, "30 eV": 15.0, "50 eV": 20.0, "70 eV": 21.2, "100 eV": 20.7, "200 eV": 16.7, "500 eV": 9.97, "1000 eV": 6.08}, "its_peak": {"eV": 76, "Å²": 21.2}, "BEB_rate_coefficient_for_Maxwellian_electrons_m³_per_s": {"kT = 2 eV": 1.4e-15, "kT = 3 eV": 7.6e-15, "kT = 5 eV": 3.7e-14, "kT = 10 eV": 1.6e-13}, "agreement": "Its first level, at 7.58 eV, is 1% below ωB97M-V's vertical ionisation energy without its spin–orbit shift. Its peak is 16% above that on Hartree–Fock's levels, and its rate at kT = 3 eV is 27% above theirs."}, "in_ωB97M-V": {"dipole_moment_D": 6.1, "mean_polarisability_Å³": 17.9}, "atoms_in_ωB97X-D3(BJ)_Å": "Mo 0.000 0.000 0.000; C 1.720 0.581 0.591; O 2.753 0.964 0.938; C -0.381 1.849 -0.285; O -0.578 2.974 -0.453; C -0.628 0.251 1.879; O -0.933 0.484 2.958; P 0.886 -0.115 -2.294; H 1.764 -1.132 -2.731; H 0.062 -0.119 -3.441; H 1.688 0.984 -2.651", "run_times": ["ωB97X-D3(BJ) relaxations of a neutral species, with its vibrations, and its single points in four functionals and with spin–orbit coupling, and its ions at that structure, its Hartree–Fock orbitals and its dipole in small fields, in PySCF (11 atoms): 1,790 s on 8 vCPUs (AMD EPYC).", "ωB97X-D3(BJ) single points of a neutral and its cation, with the neutral's Hartree–Fock orbitals and G0W0 levels, in PySCF (11 atoms): 116 s on 8 vCPUs (Intel Xeon)."]}